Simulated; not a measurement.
{"material": "amorphous SiO₂/largely crystalline HfO₂ with an oxide layer of 50% La and 50% Sc", "family": "dipole layers between amorphous silica and largely crystalline hafnia", "design": {"dopant": "La", "codopant": "Sc", "share": 50}, "added_cations_1e14_per_cm2": {"La": 3.63, "Sc": 3.63}, "method": "Learned potentials made this structure. NEP89 quenched the two films, and PET-MAD relaxed them, and then, with every mass set to 25 u, melted the middle of the stack at 5000 K, held it at 3200 K for 4.5 ps, cooled it to 1400 K in 9 ps and then to 100 K, and relaxed it. r²SCAN at 500 eV (PAW, Γ point, dipole correction) then relaxed it for up to 12 steps, towards 0.12 eV/Å. Atoms tagged 0 stayed where the potentials put them, and those tagged 2 moved as one body. The undoped stacks' and crystalline oxides' values were calculated beforehand in the DFT code, with the same PAW files. A threshold shift is the vacuum step of a blank, which is the same stack with a layer of HfO₂, less this stack's.", "check_against_measurements": "This method missed its check: for six elements, differences between mean shifts were 0.32 V off, where 0.25 was allowed and predicting no change gives 0.44. That supports a large change's direction, and not its size. The other quantities are unchecked. Measured with Sc alone, in other stacks: −0.05 V for a whole film of its oxide, with fixed charge taken out (Adachi et al., ECS Transactions 11(4), 157, 2007).", "limits": "There is no silicon channel, gate metal or fixed charge, and the layer was put at the interface by hand. The potentials have no explicit long-range electrostatics. PET-MAD's energies favour large dipoles more than r²SCAN's do, so it probably exaggerates differences between layers. The slab's free faces can set its gap. The melt's height is fixed by an assumed volume for each oxide, which the added thickness mostly repeats.", "note": "This is one small glass. Its step scatters from glass to glass by 0.6 to 1.2 V, depending on the layer, so only the mean of many is a prediction. A state's shares are as the DFT code divides it among the atoms, and another division would give other shares.", "zero_of_the_shifts": "The blank only adds HfO₂ to HfO₂, which should shift nothing, yet its vacuum step lies 0.26 ± 0.05 V from that of the stack with no layer, for an unknown cause. So the zero of these shifts is unsure by about that much, and those from the blank were mostly more negative than the measured ones.", "threshold_shift_of_all_cells_V": {"mean": -0.437, "standard_error": 0.065, "cells": 128, "mean_from_the_stack_with_no_layer": -0.172}, "r2SCAN": {"vacuum_step_hafnia_less_silica_eV": -1.418, "slab_gap_eV": 4.063, "highest_filled_state_shares": {"Si": 0.0, "O": 0.92, "Hf": 0.04, "Sc": 0.01, "La": 0.03}, "lowest_empty_state_shares": {"Si": 0.0, "O": 0.39, "Hf": 0.6, "Sc": 0.0, "La": 0.0}, "threshold_shift_V": -0.423, "largest_force_left_eV_per_angstrom": 0.076, "dopants": {"La": {"effective_coordination_number": 5.46, "oxygen_bond_angstrom": 2.441, "share_of_its_oxygens_on_Si": 0.29, "share_of_its_oxygens_on_Hf": 0.81}, "Sc": {"effective_coordination_number": 4.89, "oxygen_bond_angstrom": 2.082, "share_of_its_oxygens_on_Si": 0.48, "share_of_its_oxygens_on_Hf": 0.52}}, "Si_O_Si_bridges": 42, "oxygens_on_one_Si": 12, "O_O_bonds": 0}, "structure_from_the_learned_potentials": {"cell_angstrom": [10.5, 10.5, 29.0], "elements": "Si O O O O Si Si O O O Si O Si O O Si Si O Si Si O O O O O O O Si O O Si O O O O O O O Si O Si Si O O Si O Si O O O O Si O O O O Si O O O Si O O Si O O Si O O Si Si Si O O O O Hf O O Hf Hf O O O O O Hf O O O O O Hf O O O Hf O O O O O O Hf O O Hf Hf Hf O O O O O Hf O O Hf Hf Hf O O Hf O O Hf O O O O Hf Hf O O Hf O Hf O Hf Hf O Hf Hf O Sc La O O Sc O La O O Sc Sc O O O O O O La La O", "tags": "11111010010010001101010101001101001111001001101010010010000111100101101111211121121112111212112221221111212212122111111222222121212211222212222211111111111111111111", "positions_angstrom": [[1.377, 4.236, 17.412], [8.296, 9.15, 10.95], [1.324, 7.093, 11.248], [10.314, 2.681, 13.585], [2.153, 5.669, 17.655], [1.683, 9.349, 5.874], [0.345, 6.418, 10.137], [3.358, 4.165, 8.47], [4.925, 0.256, 5.632], [8.917, 0.513, 12.776], [9.61, 0.079, 6.059], [5.833, 0.377, 8.099], [3.308, 1.643, 11.392], [0.012, 7.313, 8.751], [5.95, 8.423, 5.302], [5.747, 9.278, 8.368], [7.886, 2.758, 9.904], [2.56, 2.791, 12.158], [7.364, 8.308, 6.146], [5.959, 2.412, 11.988], [2.105, 6.207, 7.718], [9.426, 6.012, 10.794], [8.967, 1.576, 5.88], [1.627, 3.398, 18.77], [4.511, 8.769, 7.423], [5.712, 9.013, 9.939], [7.072, 8.589, 7.73], [4.584, 9.181, 5.829], [9.01, 2.665, 11.072], [3.503, 8.215, 12.164], [1.116, 0.447, 8.179], [2.68, 0.122, 11.708], [8.209, 4.13, 6.571], [3.106, 8.949, 5.151], [7.829, 6.738, 15.568], [5.72, 5.907, 13.61], [4.761, 1.256, 12.073], [6.873, 2.275, 13.281], [8.014, 2.541, 6.803], [8.266, 6.064, 8.471], [9.171, 9.416, 12.311], [0.682, 6.831, 7.346], [0.907, 7.991, 6.268], [0.252, 9.314, 11.97], [6.806, 8.476, 10.995], [1.533, 2.036, 8.164], [9.779, 1.906, 12.277], [8.243, 2.182, 8.374], [1.236, 5.098, 9.751], [2.145, 10.183, 7.186], [6.48, 2.259, 6.395], [1.157, 10.379, 11.167], [10.131, 0.107, 7.616], [10.202, 5.732, 6.69], [6.611, 1.997, 10.548], [7.892, 6.78, 5.977], [8.597, 5.654, 6.921], [3.987, 2.076, 7.204], [8.492, 9.428, 5.739], [6.98, 6.869, 10.747], [4.603, 4.823, 13.095], [3.54, 6.405, 10.057], [7.448, 4.318, 9.997], [5.31, 1.259, 6.836], [0.48, 10.253, 5.18], [3.497, 1.883, 9.811], [3.064, 2.584, 8.402], [1.24, 10.162, 9.587], [6.222, 8.911, 12.461], [2.675, 5.5, 9.037], [2.932, 6.883, 11.535], [8.002, 5.822, 10.024], [3.274, 9.136, 16.27], [3.451, 0.058, 20.142], [1.91, 9.306, 22.035], [4.909, 8.269, 14.614], [1.746, 0.007, 16.281], [7.328, 4.598, 20.254], [8.909, 9.306, 22.034], [5.245, 0.956, 19.318], [2.151, 1.774, 19.787], [3.66, 8.98, 23.848], [0.951, 8.817, 17.237], [5.248, 3.877, 11.922], [9.25, 2.379, 18.732], [1.906, 1.334, 21.834], [8.964, 4.393, 18.959], [0.525, 7.809, 19.81], [5.264, 0.383, 14.648], [5.409, 4.054, 22.034], [5.464, 7.618, 17.161], [8.91, 4.058, 22.037], [5.288, 7.786, 19.354], [3.944, 2.563, 19.933], [3.659, 1.287, 23.788], [0.158, 6.539, 23.798], [3.661, 10.419, 22.317], [1.891, 0.708, 18.112], [7.16, 6.538, 23.793], [1.911, 4.058, 22.032], [5.214, 5.046, 16.345], [7.133, 9.301, 15.521], [7.078, 0.444, 20.216], [6.839, 5.901, 17.093], [0.162, 3.728, 23.847], [4.677, 0.987, 17.278], [5.409, 7.834, 23.424], [0.158, 10.421, 22.318], [6.754, 7.623, 14.133], [7.158, 3.728, 23.849], [5.641, 5.865, 18.835], [0.159, 8.982, 23.847], [8.907, 1.334, 21.837], [3.568, 5.188, 20.266], [1.894, 6.216, 19.691], [3.178, 7.798, 19.346], [0.366, 0.236, 20.223], [8.955, 0.711, 19.67], [8.918, 7.681, 19.916], [8.909, 7.834, 23.424], [8.911, 6.585, 21.84], [3.661, 6.538, 23.796], [5.409, 2.582, 23.423], [5.407, 1.333, 21.837], [0.159, 1.288, 23.79], [5.365, 4.14, 19.799], [7.158, 8.979, 23.848], [0.03, 5.225, 20.135], [5.407, 6.581, 21.84], [6.051, 2.715, 18.629], [8.91, 2.583, 23.423], [1.908, 7.835, 23.427], [8.531, 6.493, 18.396], [7.033, 8.001, 20.263], [0.16, 5.173, 22.324], [5.41, 9.304, 22.032], [3.66, 5.172, 22.322], [7.16, 1.287, 23.794], [5.204, 9.661, 16.419], [7.16, 5.17, 22.322], [1.908, 6.585, 21.843], [1.91, 2.583, 23.42], [7.161, 10.421, 22.32], [3.659, 3.729, 23.847], [1.719, 9.271, 19.118], [3.671, 6.67, 15.927], [3.987, 3.876, 14.282], [10.291, 4.546, 17.349], [2.133, 2.782, 14.085], [7.553, 1.595, 15.825], [5.513, 2.736, 16.04], [7.779, 4.166, 17.222], [8.67, 8.48, 13.51], [4.309, 9.713, 13.154], [7.23, 0.503, 14.276], [8.934, 9.414, 18.738], [10.27, 0.328, 15.897], [2.425, 0.96, 14.637], [5.555, 9.588, 18.529], [0.48, 1.302, 11.397], [1.657, 3.462, 16.02], [9.287, 8.714, 16.476], [9.512, 2.641, 15.984], [3.275, 5.666, 12.579]]}, "structure_after_r2SCAN": {"cell_angstrom": [10.5, 10.5, 29.0], "elements": "Si O O O O Si Si O O O Si O Si O O Si Si O Si Si O O O O O O O Si O O Si O O O O O O O Si O Si Si O O Si O Si O O O O Si O O O O Si O O O Si O O Si O O Si O O Si Si Si O O O O Hf O O Hf Hf O O O O O Hf O O O O O Hf O O O Hf O O O O O O Hf O O Hf Hf Hf O O O O O Hf O O Hf Hf Hf O O Hf O O Hf O O O O Hf Hf O O Hf O Hf O Hf Hf O Hf Hf O Sc La O O Sc O La O O Sc Sc O O O O O O La La O", "tags": "11111010010010001101010101001101001111001001101010010010000111100101101111211121121112111212112221221111212212122111111222222121212211222212222211111111111111111111", "positions_angstrom": [[1.204, 4.133, 17.257], [8.28, 9.109, 10.906], [1.288, 7.046, 11.256], [10.276, 2.6, 13.519], [1.956, 5.573, 17.486], [1.683, 9.349, 5.874], [0.321, 6.392, 10.125], [3.358, 4.165, 8.47], [4.925, 0.256, 5.632], [8.857, 0.464, 12.712], [9.61, 0.079, 6.059], [5.833, 0.377, 8.099], [3.269, 1.592, 11.34], [0.012, 7.313, 8.751], [5.95, 8.423, 5.302], [5.747, 9.278, 8.368], [7.846, 2.747, 9.89], [2.483, 2.746, 12.051], [7.364, 8.308, 6.146], [5.91, 2.34, 11.951], [2.105, 6.207, 7.718], [9.402, 5.979, 10.781], [8.967, 1.576, 5.88], [1.472, 3.279, 18.6], [4.511, 8.769, 7.423], [5.686, 8.992, 9.93], [7.072, 8.589, 7.73], [4.584, 9.181, 5.829], [8.962, 2.683, 11.064], [3.465, 8.178, 12.12], [1.116, 0.447, 8.179], [2.625, 0.086, 11.666], [8.209, 4.13, 6.571], [3.106, 8.949, 5.151], [7.702, 6.607, 15.462], [5.665, 5.772, 13.511], [4.709, 1.194, 12.034], [6.792, 2.189, 13.264], [8.014, 2.541, 6.803], [8.266, 6.064, 8.471], [9.145, 9.37, 12.274], [0.682, 6.831, 7.346], [0.907, 7.991, 6.268], [0.23, 9.266, 11.961], [6.783, 8.463, 10.979], [1.533, 2.036, 8.164], [9.721, 1.845, 12.213], [8.243, 2.182, 8.374], [1.225, 5.087, 9.73], [2.145, 10.183, 7.186], [6.48, 2.259, 6.395], [1.114, 10.327, 11.126], [10.131, 0.107, 7.616], [10.202, 5.732, 6.69], [6.594, 1.945, 10.521], [7.892, 6.78, 5.977], [8.597, 5.654, 6.921], [3.987, 2.076, 7.204], [8.492, 9.428, 5.739], [6.955, 6.848, 10.76], [4.528, 4.711, 13.016], [3.537, 6.39, 10.06], [7.394, 4.306, 9.976], [5.31, 1.259, 6.836], [0.48, 10.253, 5.18], [3.516, 1.832, 9.771], [3.064, 2.584, 8.402], [1.239, 10.107, 9.552], [6.197, 8.923, 12.435], [2.675, 5.5, 9.037], [2.896, 6.842, 11.521], [7.973, 5.802, 10.016], [3.129, 8.976, 16.001], [3.2, -0.108, 19.986], [1.681, 9.112, 21.87], [4.847, 8.124, 14.499], [1.646, -0.134, 16.138], [7.111, 4.378, 20.099], [8.68, 9.112, 21.868], [5.013, 0.768, 19.169], [1.926, 1.639, 19.638], [3.431, 8.786, 23.683], [0.849, 8.678, 17.112], [5.175, 3.79, 11.828], [9.075, 2.209, 18.573], [1.677, 1.139, 21.668], [8.763, 4.224, 18.817], [0.302, 7.639, 19.666], [5.176, 0.264, 14.58], [5.18, 3.86, 21.869], [5.277, 7.438, 17.037], [8.681, 3.864, 21.872], [5.063, 7.577, 19.224], [3.727, 2.383, 19.792], [3.43, 1.093, 23.623], [-0.071, 6.345, 23.633], [3.432, 10.225, 22.152], [1.707, 0.575, 17.967], [6.931, 6.344, 23.628], [1.682, 3.864, 21.867], [5.062, 4.893, 16.202], [7.007, 9.152, 15.437], [6.859, 0.276, 20.049], [6.67, 5.752, 16.956], [-0.067, 3.534, 23.682], [4.464, 0.789, 17.14], [5.18, 7.64, 23.259], [-0.071, 10.227, 22.153], [6.674, 7.503, 14.017], [6.929, 3.534, 23.684], [5.459, 5.676, 18.692], [-0.07, 8.788, 23.682], [8.678, 1.14, 21.672], [3.352, 5.021, 20.104], [1.681, 6.06, 19.538], [2.968, 7.644, 19.261], [0.136, 0.06, 20.063], [8.733, 0.547, 19.503], [8.689, 7.54, 19.77], [8.68, 7.64, 23.259], [8.682, 6.391, 21.674], [3.432, 6.344, 23.631], [5.18, 2.388, 23.258], [5.178, 1.139, 21.672], [-0.07, 1.094, 23.625], [5.148, 3.958, 19.637], [6.928, 8.785, 23.683], [-0.174, 5.023, 19.988], [5.178, 6.387, 21.675], [5.825, 2.528, 18.468], [8.68, 2.389, 23.258], [1.679, 7.641, 23.262], [8.322, 6.305, 18.292], [6.808, 7.832, 20.137], [-0.069, 4.979, 22.159], [5.181, 9.11, 21.866], [3.431, 4.978, 22.157], [6.931, 1.093, 23.629], [5.059, 9.465, 16.308], [6.931, 4.976, 22.157], [1.679, 6.391, 21.678], [1.68, 2.389, 23.254], [6.932, 10.227, 22.155], [3.43, 3.535, 23.682], [1.516, 9.123, 19.014], [3.519, 6.478, 15.708], [3.893, 3.752, 14.17], [10.108, 4.402, 17.205], [2.018, 2.688, 13.975], [7.448, 1.388, 15.77], [5.406, 2.56, 15.944], [7.592, 3.998, 17.067], [8.637, 8.431, 13.469], [4.205, 9.685, 13.129], [7.136, 0.337, 14.19], [8.726, 9.249, 18.571], [10.181, 0.168, 15.718], [2.345, 0.858, 14.506], [5.305, 9.388, 18.422], [0.392, 1.235, 11.301], [1.529, 3.388, 15.867], [9.192, 8.558, 16.313], [9.374, 2.48, 15.872], [3.212, 5.616, 12.563]]}, "run_times": ["melt and quench of 2 cells with the learned potential PET-MAD, 64 runs (164 atoms): 2,180 to 5,998 s each on 4 vCPUs (AMD EPYC, Intel Xeon).", "r²SCAN relaxation, 128 runs (164 atoms): 141 to 934 s each on 16 vCPUs (AMD EPYC, Intel Xeon).", "HSE06 single point, 4 runs (164 atoms): 595 to 769 s each on 16 vCPUs (AMD EPYC, Intel Xeon)."]}